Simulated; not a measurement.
{"formula": "LiThPt2Ga2", "space_group": "P-3m1", "property": "electric field gradients and quadrupole couplings", "method": {"name": "r²SCAN", "program": "dft", "known_error": "These runs use's own PAW data, which differ from the ground state's."}, "notes": ["The gradients are for atoms at rest. Vzz is the tensor's principal value of largest size. A coupling is the size of eQVzz/h, for the isotope's tabulated quadrupole moment Q (Stone, IAEA, INDC(NDS)-0833, 2021).", "Spin–orbit coupling is left out, which can move the gradients at and beside Th and Pt. In our tests it moved some heavy elements' by next to nothing, and Bi's in Bi₂Se₃ by over half.", "We haven't compared a gradient at Th and Pt with measurement, so the known error doesn't cover it."], "caution": "Some of these results are doubtful; see the notes after them.", "structure": {"cell": {"a": 4.329, "c": 6.785}, "sites": [["Li", "1a", 0, 0, 0], ["Th", "1b", 0, 0, 0.5], ["Pt", "2d", "1/3", "2/3", 0.2297], ["Ga", "2d", "1/3", "2/3", 0.8385]], "relaxed_in": "r²SCAN", "starting_structure": "a calculated one from the Alexandria database"}, "values": {"sites": {"Li": {"Vzz_1e21_V_per_m2": 0.01}, "Th": {"Vzz_1e21_V_per_m2": -13.4, "asymmetry": 0.0, "isotope": "229Th", "quadrupole_coupling_size_MHz": 1010, "highest_NQR_line_MHz": 303}, "Pt": {"Vzz_1e21_V_per_m2": 17.7, "asymmetry": 0.0, "Vzz_axis": "along c (towards a neighbouring Ga)"}, "Ga": {"Vzz_1e21_V_per_m2": 6.24, "asymmetry": 0.0, "isotope": "69Ga", "quadrupole_coupling_size_MHz": 25.8, "highest_NQR_line_MHz": 12.9}}}, "ground_state": {"method": "r²SCAN", "program": "dft", "energy_above_hull_meV_per_atom": 0, "magnetic_order": "none"}, "notes_on_the_results": {"notes": ["By Löwdin's projections in the DFT code, Pt's d orbitals hold 8.96 electrons, and dxy + dx²−y² − (dxz + dyz)/2 − dz² is −0.01, with z along the axis of Vzz. These counts move charge from anions to cations, so they compare only between sites with like neighbours, and to about 0.03 electron. A positive imbalance makes Vzz more positive, but uneven p orbitals, which aren't counted, often outweigh it.", "The gradient at Pt is what is left of large parts that cancel.", "At Li, Th and Ga, a coarser mesh of k-points may change the gradient by up to a quarter, or by 0.04 × 10²¹ V/m² where it is small.", "At Li the asymmetry comes out as 0.00, and 7Li's coupling and highest NQR line as 0.012 and 0.006 MHz. Only Vzz is given as a value, and it shows only that the gradient is near zero, since in a metal so small a one may be mostly the k-mesh's noise."]}, "run_times": {"this_property": ["r²SCAN single point with electric field gradients (6 atoms, 4,356 k-points): 36 s on 4 vCPUs (Intel Xeon).", "r²SCAN single point with electric field gradients on a coarser k-mesh as a check (6 atoms, 2,250 k-points): 57 s on 4 vCPUs (Intel Xeon).", "r²SCAN single point (6 atoms, 972 k-points): 32 s on 4 vCPUs (Intel Xeon).", "Together these used 8.3 vCPU-minutes."]}}